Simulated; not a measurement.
{"formula": "MgPd9Te2", "space_group": "P4/mmm", "property": "Bader charges", "method": {"name": "r²SCAN, with Bader's analysis of the density", "program": "our DFT code", "known_error": "In our tests on over 100 crystals, our DFT code's and VASP's mean charges of an element differed by 0.01 e in the median, and by about 0.3 e at most, in perchlorates, where our DFT code's match a calculation with all the electrons."}, "notes": ["Sites are numbered by element in the order of the structure's list, and are given only where an element's atoms differ by 0.05 e or more.", "A Bader charge is not an oxidation state: in a salt it's usually smaller, and in an alloy it also counts how the atoms share the space.", "Our own script averages the atoms' charges, and gives any maximum of the density on a bond between two like atoms of a non-metal or metalloid to those atoms.", "Electrons between the atoms, as in an electride, count as an atom's unless the density has a maximum there.", "The values leave out spin–orbit coupling."], "structure": {"cell": {"a": 4.031, "c": 11.967}, "sites": [["Mg", "1a", 0, 0, 0], ["Pd", "1c", 0.5, 0.5, 0], ["Pd", "2e", 0, 0.5, 0.5], ["Pd", "2h", 0.5, 0.5, 0.3364], ["Pd", "4i", 0, 0.5, 0.1622], ["Te", "2g", 0, 0, 0.3218]], "relaxed_in": "r²SCAN", "starting_structure": "a calculated one from the Alexandria database"}, "values": {"mean_charges_e": {"Mg": 1.61, "Pd": -0.26, "Te": 0.38}, "charges_of_unlike_sites_e": {"Pd1": -0.52, "Pd2": -0.1, "Pd3": -0.11, "Pd4": -0.36}, "mean_basin_volumes_Å3": {"Mg": 5.6, "Pd": 16.8, "Te": 18.8}}, "ground_state": {"method": "r²SCAN", "program": "our DFT code", "energy_above_hull_meV_per_atom": 88, "magnetic_order": "none"}, "run_times": {"this_property": ["Our DFT code, r²SCAN single point with Bader charges (12 atoms, 432 k-points): 41 s on 4 vCPUs (Intel Xeon)."]}}